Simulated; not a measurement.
{"series": "Scattering at the faces of Rh (fcc), with about 8 F atoms on each nm², laid at random and annealed", "what_changes": "the face", "about": "These values are gathered from the members' own records, and the series may have further members that aren't given here. A pair of members is compared in the methods that have both. The methods disagree on it if two put it in opposite orders, each by more than any stated margin, and it's otherwise too close to tell if one is within that margin. Signs are counted likewise. A percentage is null where the mean size is within the margin. Agreement between methods doesn't show that they're right.", "quantities": [{"quantity": "drift_lost", "methods_and_checks": ["Plane-wave PAW DFT in the DFT code gave the probabilities with which the face reflects each Bloch state at the Fermi level of a half-infinite crystal into each other one. Boltzmann's equation then gave what that costs a current along the face, with the crystal's own band velocities and one mean free path for all states. Nothing is fitted. Structures were relaxed in r²SCAN (with rVV10 under a sheet), in cells about 1 nm wide, but for steps and ordered layers. A learned potential first relaxed any defects and roughness, and annealed or melted any cover that was laid at random, which may have ordered. All methods share those structures. Faces and their endings were chosen by their geometry, and not by their energies. drift_lost is 0 for a face that keeps every electron's velocity along it, and 1 for a diffuse one, and it passes 1 where electrons are turned back. One minus it is the specularity that gives a thick film the same resistivity under Fuchs' boundary condition on this crystal's own Fermi surface. That isn't the one that the free-electron formula would fit, nor the share that keeps its wavevector. The added resistivity times the thickness is for one such face on a film that is much thicker than the mean free path, and doesn't depend on that path. Both are means over the current's directions in the face, unless one is named. A point defect's cross-section is the rise in drift_lost over the flat bare face's, times the area for each defect. The atoms are frozen. Left out are roughness on scales beyond the cell, any conduction by surface states or by a covering layer itself, collisions while an electron lingers at the face, and a thin film's own quantised bands. This method missed its lab check. The main method differed from 14 measured rises in resistivity of thin single-crystal films, of 6 elemental metals, by a factor of 1.8 on average (all too low), with a guessed roughness or cover and the other face diffuse. In the one magnet it was over fourfold too low. It differed from 12 measured effects of covering or roughening a face by a factor of 2.0 on average, and on differences between one metal's covers did hardly better than predicting none. Nearly all of those measurements are from one laboratory. No compound has a firm check. Earlier calculations of scattering at faces missed too. For adsorbates in eight small cells, a cutoff of 570 eV, a thicker slab and a denser self-consistent mesh each moved drift_lost by at most 1.5%, four times the summed k-points by at most 3% (but one bare face's by 7%), and a deeper and finer relaxation by at most 6%. Cells 1.5 times as wide moved it by at most 3% for four rough faces and by +13% for an oxidised one, and raised four lone adsorbates' cross-sections by 0 to 23%. A smearing of 0.2 eV can itself change a face's reflections. Quantum wave packets, in tight-binding models fitted to DFT, were run on wide unrelaxed films 4 to 10 nm thick, with a lifetime of 15 fs. Their rise over the bulk's resistivity was the following multiple of this model's for the same finite film: 1.07 to 1.4 for rough Cu(111) and Cu(100), 1.4 to 1.6 for rough Rh(111), 1.6 to 2.4 for rough Mo(100), 0.8 to 0.9 for flat Cu(111), 1.2 to 1.3 for flat Rh(111), and 1.6 to 1.9 for flat Mo(100). On flat Cu(100) they gave a rise of 2 to 4%, where this model gives under 0.5%."], "members": [{"member": "Rh(111)", "r²SCAN": 0.915, "PBEsol": 0.922, "LAK": 0.933}, {"member": "Rh(100)", "r²SCAN": 0.866, "PBEsol": 0.848, "LAK": 0.884}], "agreement": {"margin": 0.02, "all methods": {"on_each_member's_sign": {"agree": 2, "disagree": 0}, "on_each_pair's_order": {"agree": 1, "disagree": 0}}, "PBEsol against r²SCAN": {"on_each_member's_sign": {"agree": 2, "disagree": 0}, "on_each_pair's_order": {"agree": 1, "disagree": 0}, "mean_difference": -0.0055, "mean_absolute_difference_as_percent_of_the_mean_size": 1.4, "mean_absolute_difference_in_changes_between_members_as_percent_of_their_mean_size": 51.0}, "LAK against r²SCAN": {"on_each_member's_sign": {"agree": 2, "disagree": 0}, "on_each_pair's_order": {"agree": 1, "disagree": 0}, "mean_difference": 0.018, "mean_absolute_difference_as_percent_of_the_mean_size": 2.0, "mean_absolute_difference_in_changes_between_members_as_percent_of_their_mean_size": 0.0}}}, {"quantity": "one face's added resistivity times the film's thickness, in µΩ cm nm", "methods_and_checks": ["Plane-wave PAW DFT in the DFT code gave the probabilities with which the face reflects each Bloch state at the Fermi level of a half-infinite crystal into each other one. Boltzmann's equation then gave what that costs a current along the face, with the crystal's own band velocities and one mean free path for all states. Nothing is fitted. Structures were relaxed in r²SCAN (with rVV10 under a sheet), in cells about 1 nm wide, but for steps and ordered layers. A learned potential first relaxed any defects and roughness, and annealed or melted any cover that was laid at random, which may have ordered. All methods share those structures. Faces and their endings were chosen by their geometry, and not by their energies. drift_lost is 0 for a face that keeps every electron's velocity along it, and 1 for a diffuse one, and it passes 1 where electrons are turned back. One minus it is the specularity that gives a thick film the same resistivity under Fuchs' boundary condition on this crystal's own Fermi surface. That isn't the one that the free-electron formula would fit, nor the share that keeps its wavevector. The added resistivity times the thickness is for one such face on a film that is much thicker than the mean free path, and doesn't depend on that path. Both are means over the current's directions in the face, unless one is named. A point defect's cross-section is the rise in drift_lost over the flat bare face's, times the area for each defect. The atoms are frozen. Left out are roughness on scales beyond the cell, any conduction by surface states or by a covering layer itself, collisions while an electron lingers at the face, and a thin film's own quantised bands. This method missed its lab check. The main method differed from 14 measured rises in resistivity of thin single-crystal films, of 6 elemental metals, by a factor of 1.8 on average (all too low), with a guessed roughness or cover and the other face diffuse. In the one magnet it was over fourfold too low. It differed from 12 measured effects of covering or roughening a face by a factor of 2.0 on average, and on differences between one metal's covers did hardly better than predicting none. Nearly all of those measurements are from one laboratory. No compound has a firm check. Earlier calculations of scattering at faces missed too. For adsorbates in eight small cells, a cutoff of 570 eV, a thicker slab and a denser self-consistent mesh each moved drift_lost by at most 1.5%, four times the summed k-points by at most 3% (but one bare face's by 7%), and a deeper and finer relaxation by at most 6%. Cells 1.5 times as wide moved it by at most 3% for four rough faces and by +13% for an oxidised one, and raised four lone adsorbates' cross-sections by 0 to 23%. A smearing of 0.2 eV can itself change a face's reflections. Quantum wave packets, in tight-binding models fitted to DFT, were run on wide unrelaxed films 4 to 10 nm thick, with a lifetime of 15 fs. Their rise over the bulk's resistivity was the following multiple of this model's for the same finite film: 1.07 to 1.4 for rough Cu(111) and Cu(100), 1.4 to 1.6 for rough Rh(111), 1.6 to 2.4 for rough Mo(100), 0.8 to 0.9 for flat Cu(111), 1.2 to 1.3 for flat Rh(111), and 1.6 to 1.9 for flat Mo(100). On flat Cu(100) they gave a rise of 2 to 4%, where this model gives under 0.5%."], "members": [{"member": "Rh(111)", "r²SCAN": 4.74, "PBEsol": 4.82, "LAK": 4.83}, {"member": "Rh(100)", "r²SCAN": 5.76, "PBEsol": 5.68, "LAK": 5.83}], "agreement": {"margin": 0.3, "all methods": {"on_each_member's_sign": {"agree": 2, "disagree": 0}, "on_each_pair's_order": {"agree": 1, "disagree": 0}}, "PBEsol against r²SCAN": {"on_each_member's_sign": {"agree": 2, "disagree": 0}, "on_each_pair's_order": {"agree": 1, "disagree": 0}, "mean_difference": 0.0, "mean_absolute_difference_as_percent_of_the_mean_size": 1.5, "mean_absolute_difference_in_changes_between_members_as_percent_of_their_mean_size": 15.7}, "LAK against r²SCAN": {"on_each_member's_sign": {"agree": 2, "disagree": 0}, "on_each_pair's_order": {"agree": 1, "disagree": 0}, "mean_difference": 0.08, "mean_absolute_difference_as_percent_of_the_mean_size": 1.5, "mean_absolute_difference_in_changes_between_members_as_percent_of_their_mean_size": 2.0}}}]}